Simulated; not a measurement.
{"formula": "BaFe2(PO4)2", "space_group": "P1", "property": "altermagnetism and spin splitting", "method": {"name": "r²SCAN+U (U = 2.5 eV on Fe)", "program": "dft", "known_error": "Its classing of a given order agreed with a second analysis for all 137 antiferromagnets in our tests, so it is as sure as the calculated order and structure."}, "notes": ["The remaining notes are on the crystal's structure and ground state.", "In our tests on oxides, the gap in r²SCAN with a U missed measured ones by 0.5 eV on average, and was about as often too wide as too narrow.", "r²SCAN+U can choose the wrong magnetic order, or give one to a crystal that really has none.", "With a U, an order of the d orbitals can distort a crystal far more than it really does."], "values": {"is_altermagnet": false, "largest_spin_moment_within_a_sphere_μB": 3.47}, "measured": ["Measured on BaFe2(PO4)2 (R-3): ordered moment 5 μB (for Fe, powder neutron diffraction)."], "structure": {"cell": {"a": 4.882, "b": 4.887, "c": 8.27, "alpha": 73.25, "beta": 73.7, "gamma": 60.16}, "sites": [["Ba", "1a", 0, 0, 0], ["Fe", "1a", 0.1736, 0.1595, 0.4894], ["Fe", "1a", 0.8272, 0.8335, 0.5102], ["P", "1a", 0.4178, 0.4208, 0.7272], ["P", "1a", 0.5768, 0.5699, 0.2721], ["O", "1a", 0.1421, 0.4267, 0.6648], ["O", "1a", 0.2464, 0.8391, 0.335], ["O", "1a", 0.3631, 0.3589, 0.9209], ["O", "1a", 0.4231, 0.7505, 0.6581], ["O", "1a", 0.5653, 0.2433, 0.3321], ["O", "1a", 0.6503, 0.6386, 0.0785], ["O", "1a", 0.7421, 0.147, 0.6606], ["O", "1a", 0.8448, 0.5562, 0.3472]], "relaxed_in": "r²SCAN+U (U = 2.5 eV on Fe)", "starting_structure": "a calculated one from the Materials Project"}, "ground_state": {"method": "r²SCAN+U", "program": "dft", "energy_above_hull_meV_per_atom": 0, "magnetic_order": "antiferromagnetic"}, "notes_on_the_results": {"notes": ["In the calculated order, spins are parallel out to 2.80 Å, and opposed in all of the Fe1–Fe2 pairs at 2.89 Å. An element's sites are numbered as they come in the structure. The real crystal's pattern can be another.", "It isn't an altermagnet, since a translation takes one spin's atoms to the other's, which makes the two spins' bands the same at every k-point. None of the orders that were searched is one.", "The remaining notes are on the crystal's structure and ground state.", "The crystal's relaxation began in space group R-3 with 13 atoms in the primitive cell, and didn't keep that symmetry."]}}